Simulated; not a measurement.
{"material": "amorphous Al₂SiO₅", "defect": "Co in place of Al", "method": "These results are calculated by density functional theory, in the hybrid HSE06 unless a key names another functional. The film is modelled by 6 periodic cells, with no surface, which were chosen from 8 for a low energy, a wide gap and few dangling bonds. First the learned potential PET-MAD-S 1.6 quenched them from the melt at about 70 K/ps, with springs to keep hot anions from pairing. r²SCAN then aged each by keeping whichever of over 100 local disturbances lowered it, and r²SCAN+rVV10 relaxed it to zero stress. Plain r²SCAN then relaxed its atoms once more. Each site is a random Al atom of a cell. The film only relaxes about the defect, and isn't melted or annealed with it, so an impurity that was there during growth may be bonded otherwise. Our plane-wave PAW DFT code relaxed each charge at fixed volume and spin, first in r²SCAN (500 eV) from distorted starts and from the neighbouring charges' structures, and then in HSE06 (450 eV) from the best of those, at the k-point (¼, ¼, ¼), with Γ too for the band edges. Spin–orbit coupling and zero-point motion are left out. Charged cells have Kumagai and Oba's correction, and vertical levels that of Gake et al., both in our own code, with the film's dielectric constants from perturbation theory in r²SCAN, at Γ in one to three of its cells.", "known_error": "In our tests, mostly on vacancies, H and main-group guests in oxides and nitrides, a site's thermodynamic level in HSE06 moved by 0.05 eV in VASP at the same structures (root mean square), by 0.2 in a cell four times as large, and by 0.2 with 60% more starts, which moved a mean of six sites by 0.1. Most hardly moved, and a few by 1 eV or more. Those starts moved HSE06's vertical levels by 0.4 eV, and formation energies in both HSE06 and r²SCAN by 0.2, apart from two sites in Si₃N₄. Where we compared them, HSE06's gaps of such cells lay from about 1.5 eV under measured ones (SiO₂ and AlN) to about 1 over (Nb₂O₅), so whether a level near an edge is in a real film's gap isn't settled.", "check_against_measurements": "In HSE06, eleven vertical levels in amorphous oxides were 0.9 eV from measured absorption, photoemission and detrapping energies (root mean square), which misses our bar of 0.6, though an absorption also has the attraction that these leave out. The error in a change was 1.2 eV, against 2.1 for predicting none. HSE06's thermodynamic levels in two silicate glasses failed against redox potentials in melts: under 80% of pairs were in order, and changes were worse than predicting none. A melt compensates each charge and these cells don't, and the errors follow the defect's charge, by about 1 eV for each unit.", "warnings": ["Some of these results are doubtful; see the notes after them."], "definitions": "A level is the Fermi level at which two relaxed charges are equal in energy, whatever barrier lies between them. A vertical level keeps the atoms of its first charge, and has no attraction between electron and hole. Each method's edges are its own highest filled and lowest empty levels of the same cell with nothing added. They can be tail states, and they and the film's own traps can lie on the miscoordinated atoms that a fast quench leaves. U is the level at which a charge gains an electron less that at which it loses one. It is given only at sites where every carrier is on or beside the defect, and the spin on the Co changes in both steps with no bond between anions made or broken, so its mean needn't be the difference of the mean levels. A carrier counts as spread if under about half of it lies in a sphere of 15 atoms' volume. So small a cell can't hold a shallow, hydrogen-like state. A state with no unpaired electron is spin-restricted. Each method has its own state of each charge, which is the lowest that it found, except that one with a spread carrier has to be 0.7 eV lower to count, and one with a carrier trapped elsewhere 0.5 eV. Charges that weren't tried can be lower, as the film itself can trap further carriers. A bond is any contact within 0.45 Å of the covalent radii's sum that no third atom bridges at over 80°. Formation energies have the Fermi level at the method's own valence edge, and exchange atoms with fcc Co and fcc Al. They leave out what the glass itself gained, where undoing the defect shows a gain. If the Co held all the change, its formal valence would be the charge plus 3. An atom's spin or share is that in its Voronoi cell.", "charges_tried": ["+1", "0", "−1", "−2"], "site": "3 of 6", "place_angstrom": [2.18, 7.51, 7.16], "bonds_of_the_Al_that_was_there_in_r2scan": "O at 1.75, O at 1.83, O at 1.87, O at 1.88, O at 2.04 Å", "the_host_cells_atoms_by_number_of_bonds_in_r2scan": {"Al": {"4": 16, "5": 12}, "O": {"2": 29, "3": 41}, "Si": {"4": 13, "5": 1}}, "structure_before_relaxing_made_from_the_r2scan_host": {"lattice_angstrom": [[10.836, -0.052, -0.068], [-0.042, 11.033, 0.379], [-0.039, 0.373, 11.604]], "positions_angstrom": {"Al1": [4.49, 10.91, 2.69], "Al2": [7.6, 1.71, 7.31], "Al3": [3.92, 1.87, 10.89], "Al4": [9.33, 0.58, 4.63], "Al5": [1.07, 10.72, 7.01], "Al6": [8.08, 1.33, 10.91], "Al7": [3.64, 9.95, 5.71], "Al8": [3.08, 2.95, 3.03], "Al9": [7.51, 7.66, 7.08], "Al10": [1.83, 11.22, 3.83], "Al11": [6.96, 8.62, 1.97], "Al12": [2.19, 4.21, 10.55], "Al13": [5.76, 9.87, 7.3], "Al14": [10.49, 7.97, 8.12], "Al15": [3.35, 7.99, 3.95], "Al16": [9.15, 9.67, 6.65], "Al17": [6.52, 4.99, 7.15], "Al18": [3.69, 4.76, 7.68], "Al19": [0.63, 6.58, 3.05], "Al20": [6.01, 3.89, 3.07], "Al21": [1.27, 1.67, 9.15], "Al22": [0.73, 4.82, 7.98], "Al23": [4.48, 9.98, 11.96], "Al24": [3.67, 1.08, 7.48], "Al25": [9.79, 9.84, 0.86], "Al26": [8.98, 8.54, 3.68], "Al27": [6.01, 0.95, 4.86], "O28": [10.24, 7.44, 3.68], "O29": [5.06, 4.54, 6.18], "O30": [5.78, 8.12, 7.89], "O31": [2.93, 9.26, 12.14], "O32": [4.68, 3.32, 11.36], "O33": [6.28, 11.39, 8.22], "O34": [3.66, 9.77, 3.82], "O35": [6.63, 1.58, 10.04], "O36": [5.32, 7.27, 10.34], "O37": [10.09, 2.98, 1.81], "O38": [1.07, 9.0, 7.48], "O39": [0.77, 4.08, 6.37], "O40": [5.44, 10.29, 5.57], "O41": [0.46, 4.22, 11.29], "O42": [1.55, 10.29, 2.42], "O43": [3.02, 5.22, 11.67], "O44": [6.98, 7.52, 0.69], "O45": [7.69, 6.14, 8.09], "O46": [8.68, 1.22, 3.03], "O47": [7.25, 7.9, 3.64], "O48": [4.18, 0.28, 0.52], "O49": [7.74, 1.16, 5.55], "O50": [2.31, 2.41, 10.42], "O51": [10.23, 0.45, 0.96], "O52": [0.27, 0.42, 9.72], "O53": [9.72, 9.72, 8.47], "O54": [9.01, 9.88, 4.8], "O55": [10.26, 11.16, 6.45], "O56": [3.3, 7.43, 8.5], "O57": [2.97, 8.24, 5.68], "O58": [4.37, 3.88, 2.26], "O59": [5.69, 5.25, 0.71], "O60": [5.45, 10.11, 10.52], "O61": [1.9, 0.93, 7.68], "O62": [3.3, 1.22, 3.03], "O63": [0.28, 3.15, 8.94], "O64": [5.45, 9.47, 1.87], "O65": [0.24, 5.54, 1.71], "O66": [1.48, 5.52, 4.14], "O67": [8.82, 10.72, 10.93], "O68": [1.76, 3.27, 1.99], "O69": [2.75, 5.69, 6.45], "O70": [9.67, 4.9, 9.25], "O71": [4.7, 1.49, 6.03], "O72": [7.65, 5.92, 10.69], "O73": [6.75, 6.55, 5.87], "O74": [0.23, 9.13, 12.43], "O75": [4.26, 1.16, 9.24], "O76": [7.45, 0.59, 0.84], "O77": [3.0, 3.52, 4.79], "O78": [11.04, 1.0, 3.51], "O79": [6.07, 0.63, 3.05], "O80": [3.57, 3.02, 7.27], "O81": [3.94, 10.32, 7.51], "O82": [6.73, 5.32, 3.59], "O83": [9.31, 7.89, 6.76], "O84": [5.51, 2.81, 4.39], "O85": [8.62, 9.25, 2.06], "O86": [2.08, 10.88, 5.56], "O87": [7.45, 9.45, 6.97], "O88": [6.99, 2.94, 2.04], "O89": [8.87, 1.14, 8.38], "O90": [9.55, 7.43, 9.52], "O91": [2.03, 7.73, 2.71], "O92": [0.68, 6.58, 7.8], "O93": [9.08, 2.73, 10.78], "O94": [2.31, 4.74, 8.9], "O95": [7.19, 3.38, 7.35], "O96": [5.13, 5.57, 8.38], "O97": [4.78, 7.05, 3.93], "Si98": [5.76, 0.45, 9.37], "Si99": [4.46, 3.11, 5.73], "Si100": [4.83, 7.16, 8.81], "Si101": [6.31, 6.68, 4.28], "Si102": [10.15, 1.42, 2.19], "Si103": [8.62, 6.16, 9.44], "Si104": [10.14, 3.61, 10.1], "Si105": [9.62, 10.96, 9.47], "Si106": [6.41, 6.71, 11.4], "Si107": [1.71, 8.96, 1.54], "Si108": [1.9, 4.72, 5.42], "Si109": [0.46, 4.01, 1.42], "Si110": [4.44, 4.26, 0.63], "Si111": [7.24, 1.39, 2.17], "Co112": [2.18, 7.51, 7.16]}}, "gap_in_hse06_ev": 5.9, "gap_in_r2scan_ev": 4.75, "levels": [{"charges": "+1/0", "above_valence_edge_in_hse06_ev": 0.31, "below_conduction_edge_in_hse06_ev": 5.6, "above_valence_edge_in_r2scan_ev": 0.18}, {"charges": "0/−1", "above_valence_edge_in_hse06_ev": 2.79, "below_conduction_edge_in_hse06_ev": 3.11, "above_valence_edge_in_r2scan_ev": 2.29}, {"charges": "−1/−2", "above_valence_edge_in_hse06_ev": 6.65, "below_conduction_edge_in_hse06_ev": -0.74, "above_valence_edge_in_r2scan_ev": 5.44, "notes_on_hse06": ["Here it lies above the conduction edge, so charge −2 is at best metastable."]}], "vertical_levels": [{"from_charge": "+1", "to_charge": "0", "above_valence_edge_in_hse06_ev": 1.6, "below_conduction_edge_in_hse06_ev": 4.3}, {"from_charge": "0", "to_charge": "−1", "above_valence_edge_in_hse06_ev": 4.1, "below_conduction_edge_in_hse06_ev": 1.81}, {"from_charge": "−1", "to_charge": "0", "above_valence_edge_in_hse06_ev": 1.33, "below_conduction_edge_in_hse06_ev": 4.57}, {"from_charge": "−2", "to_charge": "−1", "above_valence_edge_in_hse06_ev": 4.51, "below_conduction_edge_in_hse06_ev": 1.39}], "u_by_charge_in_hse06_ev": {"0": 2.49, "−1": 3.85}, "states_in_hse06": [{"charge": "+1", "unpaired_electrons": 3, "carriers": "on or beside the defect", "lowest_of_the_charges_tried_at_fermi_levels": "below 0.31 eV", "formation_energy_in_r2scan_ev": 5.55, "correction_included_in_hse06_ev": 0.33, "bonds_of_the_added_Co": "O at 1.78, O at 1.83, O at 1.85, O at 1.85, O at 1.97 Å", "atoms_with_most_spin": [{"atom": "Co112", "spin": 2.45}, {"atom": "O56", "spin": 0.4, "from_the_added_atom_angstrom": 1.8, "bonds": "Si at 1.63, Co at 1.78 Å"}], "other_minima": [{"uncorrected_energy_over_this_in_hse06_ev": 0.08, "unpaired_electrons": 5}, {"uncorrected_energy_over_this_in_hse06_ev": 0.39, "unpaired_electrons": 1}], "unpaired_electrons_tried_in_either_method": [1, 3, 5], "starts": {"HSE06": 3, "r²SCAN": 19}, "largest_force_ev_per_angstrom": 0.023}, {"charge": "0", "unpaired_electrons": 4, "carriers": "on or beside the defect", "lowest_of_the_charges_tried_at_fermi_levels": "above 0.31 eV and below 2.79 eV", "formation_energy_in_r2scan_ev": 5.73, "bonds_of_the_added_Co": "O at 1.78, O at 1.93, O at 1.96, O at 1.96, O at 2.12 Å", "atoms_with_most_spin": [{"atom": "Co112", "spin": 3.22}, {"atom": "O56", "spin": 0.27, "from_the_added_atom_angstrom": 1.8, "bonds": "Si at 1.60, Co at 1.78 Å"}, {"atom": "O92", "spin": 0.14, "from_the_added_atom_angstrom": 2.0, "bonds": "Al at 1.76, Al at 1.81, Co at 1.96 Å"}, {"atom": "O38", "spin": 0.13, "from_the_added_atom_angstrom": 2.0, "bonds": "Al at 1.78, Al at 1.85, Co at 1.96 Å"}], "other_minima": [{"uncorrected_energy_over_this_in_hse06_ev": 0.45, "unpaired_electrons": 2}], "unpaired_electrons_tried_in_either_method": [0, 2, 4], "starts": {"HSE06": 2, "r²SCAN": 13}, "largest_force_ev_per_angstrom": 0.019}, {"charge": "−1", "unpaired_electrons": 3, "carriers": "on or beside the defect", "lowest_of_the_charges_tried_at_fermi_levels": "above 2.79 eV", "formation_energy_in_r2scan_ev": 8.02, "correction_included_in_hse06_ev": 0.18, "bonds_of_the_added_Co": "O at 1.95, O at 1.99, O at 2.02, O at 2.04, O at 2.19 Å", "atoms_with_most_spin": [{"atom": "Co112", "spin": 2.74}], "unpaired_electrons_tried_in_either_method": [1, 3], "starts": {"HSE06": 1, "r²SCAN": 16}, "largest_force_ev_per_angstrom": 0.018, "relaxed_positions_of_atoms_that_moved_over_0.15_angstrom": {"Al18": [3.53, 5.0, 7.85], "O29": [5.28, 4.57, 5.92], "O36": [5.46, 7.23, 10.27], "O38": [0.93, 9.14, 7.56], "O53": [9.51, 9.71, 8.48], "O56": [3.39, 6.92, 8.52], "O66": [1.37, 5.36, 4.15], "O71": [4.79, 1.6, 6.13], "O80": [3.68, 3.23, 7.31], "O92": [0.52, 6.53, 7.83], "O94": [2.13, 4.67, 8.95], "O96": [5.27, 5.43, 8.32], "Si100": [4.95, 7.02, 8.76]}}, {"charge": "−2", "unpaired_electrons": 2, "carriers": "on or beside the defect", "formation_energy_in_r2scan_ev": 13.46, "correction_included_in_hse06_ev": 0.83, "bonds_of_the_added_Co": "O at 1.99, O at 2.12, O at 2.14, O at 2.14, Al at 2.42 Å", "atoms_with_most_spin": [{"atom": "Co112", "spin": 1.95}], "other_minima": [{"uncorrected_energy_over_this_in_hse06_ev": -0.24, "unpaired_electrons": 4, "carriers": "some trapped elsewhere in the film"}], "unpaired_electrons_tried_in_either_method": [0, 2, 4], "starts": {"HSE06": 3, "r²SCAN": 20}, "largest_force_ev_per_angstrom": 0.028, "relaxed_positions_of_atoms_that_moved_over_0.15_angstrom": {"Al3": [3.78, 1.76, 10.89], "Al4": [9.05, 0.53, 4.8], "Al5": [0.94, 10.89, 6.9], "Al10": [2.02, 11.16, 3.78], "Al14": [10.55, 7.6, 7.84], "Al16": [9.32, 9.58, 6.77], "Al18": [3.66, 4.99, 7.67], "Al21": [1.13, 1.69, 9.1], "Al22": [0.92, 4.51, 7.69], "Al23": [4.55, 9.88, 12.05], "O31": [3.02, 9.1, 12.25], "O32": [4.61, 3.13, 11.44], "O36": [5.05, 7.32, 10.3], "O38": [0.46, 9.23, 7.24], "O39": [0.71, 3.55, 6.19], "O43": [3.11, 5.18, 11.53], "O44": [6.33, 7.58, 0.87], "O46": [8.84, 1.26, 3.16], "O49": [7.58, 1.17, 5.61], "O51": [10.26, 0.35, 1.11], "O52": [0.2, 0.35, 9.57], "O53": [9.24, 9.74, 8.56], "O55": [10.12, 11.38, 6.5], "O56": [3.4, 6.85, 8.15], "O59": [5.79, 5.08, 0.4], "O62": [3.43, 1.25, 2.92], "O63": [0.13, 3.21, 8.91], "O64": [5.55, 9.65, 1.96], "O66": [1.27, 5.16, 4.01], "O68": [1.88, 3.33, 1.81], "O69": [2.46, 5.28, 6.37], "O70": [9.11, 4.79, 9.71], "O72": [7.63, 6.68, 10.67], "O76": [7.55, 0.66, 0.95], "O77": [3.03, 3.39, 4.69], "O78": [11.43, 1.14, 3.4], "O83": [9.22, 7.79, 6.67], "O87": [7.45, 9.44, 6.79], "O88": [7.14, 3.0, 2.17], "O89": [8.77, 1.25, 8.53], "O90": [9.8, 7.32, 9.4], "O92": [0.28, 6.06, 7.6], "O93": [9.29, 2.52, 10.9], "O94": [2.29, 4.58, 8.85], "O96": [5.31, 5.44, 8.47], "Si102": [10.33, 1.4, 2.27], "Si106": [6.2, 6.86, 11.35], "Si108": [1.75, 4.36, 5.27], "Si111": [7.38, 1.46, 2.27], "Co112": [1.84, 7.29, 6.79]}}], "notes_on_the_results": {"warnings": ["HSE06 often shares a hole between two O in silica, as at five of our six sites of Al there, where spin resonance finds it on one."]}}